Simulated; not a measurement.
{"formula": "SrMg2V2O8", "space_group": "I4_1cd", "property": "orbital make-up of the electronic states", "method": {"name": "r²SCAN, with Löwdin's projections of the states", "program": "our DFT code", "known_error": "In our tests on 61 crystals, our DFT code and VASP agreed within 0.05 eV on a centre and 1 point on a share nine times in ten, but another choice of orbitals often changes a share by 10 to 60% of itself, and typically moves a centre by 0.1 eV, or by 0.3 for an early metal's d and 0.7 for a metal's p."}, "notes": ["Our DFT code projects the states on free atoms' orbitals, made orthogonal by Löwdin's method, and our own script averages over energy, so counts and shares are approximate.", "A shell's centre is the mean energy of the middle 80% of its filled states, over all its element's atoms, and its marks are the means around their 10% and 90% points. Its count includes its share of the bonds, so a formally empty shell has one too.", "What a shell has below the lowest energy that is counted, as in the 2s bands of N, O and F, is left out, so its count can be short.", "Energies are from the valence-band top, and states are counted down to −12 eV. A shell may have gaps between its marks, so its centre is a mean and needn't be a level. Weight in a distant band can pull a mark far out, and the centre too.", "The shares of the highest filled and the lowest empty state are means over any states that are degenerate with them. Those within 0.3 eV can differ, since a flatter band nearby can outweigh that state.", "The rest of the states lies in shells that aren't named, such as most elements' outer s, or in no orbital, as between the atoms. Most metals' empty p shells aren't projected on, so their neighbours' counts and shares take in part of that weight.", "The empty d shell of Sr is projected on for the shares, and not for the counts.", "The d shell of Sr is wide enough to take in part of the neighbours' states, so its weight in the filled states can be too high.", "The remaining notes are on the crystal's structure and ground state.", "In our tests on thirteen oxides of pentavalent V, the gap in r²SCAN was from 13% narrower than the measured one to 30% wider, and more often wider."], "structure": {"cell": {"a": 12.23, "c": 8.446}, "sites": [["Sr", "8a", 0, 0, 0], ["Mg", "16b", 0.1662, 0.1688, 0.2825], ["V", "16b", 0.0807, 0.2604, 0.9129], ["O", "16b", 0.001, 0.1723, 0.3165], ["O", "16b", 0.0024, 0.3538, 0.5032], ["O", "16b", 0.157, 0.1821, 0.043], ["O", "16b", 0.16, 0.3305, 0.7763]], "relaxed_in": "r²SCAN", "starting_structure": "a calculated one from the Materials Cloud three-dimensional crystals database, as copied in the data set Massive Atomic Diversity"}, "values": {"filled_shells": {"V 3d": {"electrons_per_atom": 2.9, "centre_eV": -2.91, "lower_mark_eV": -3.9, "upper_mark_eV": -1.7}, "O 2p": {"electrons_per_atom": 5.0, "centre_eV": -1.86, "lower_mark_eV": -3.6, "upper_mark_eV": -0.3}}, "shares_within_0.3_eV_of_the_valence_band_top_percent": {"O 2p": 97, "V 3d": 1, "Sr 4d": 1, "the rest": 1}, "shares_within_0.3_eV_of_the_conduction_band_bottom_percent": {"V 3d": 70, "O 2p": 24, "Sr 4d": 1, "the rest": 4}, "shares_of_the_highest_filled_state_percent": {"O 2p": 98, "Sr 4d": 1, "the rest": 1}, "shares_of_the_lowest_empty_state_percent": {"V 3d": 72, "O 2p": 18, "Sr 4d": 2, "the rest": 8}}, "ground_state": {"method": "r²SCAN", "program": "our DFT code", "energy_above_hull_meV_per_atom": 0, "magnetic_order": "none"}, "run_times": {"this_property": ["Our DFT code, r²SCAN single point with density of states, 2 runs (52 atoms, 4×4×4 k-mesh, 8×8×8 k-mesh for the density of states): 3.5 to 4.0 min each on 16 vCPUs (AMD EPYC).", "Of these, the runs added for the analysis of the shells (methods run: r²SCAN) used 56 vCPU-minutes.", "Of these, the runs added for the analysis of the band edges (methods run: r²SCAN) used 65 vCPU-minutes.", "A calculation may also rest on runs that weren't added for it."]}}